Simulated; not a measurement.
{"formula": "IrTe2", "space_group": "C2/m", "property": "Bader charges", "method": {"name": "r²SCAN, with Bader's analysis of the density", "program": "our DFT code", "known_error": "In our tests on over 100 crystals, our DFT code's and VASP's mean charges of an element differed by 0.01 e in the median, and by about 0.3 e at most, in perchlorates, where our DFT code's match a calculation with all the electrons."}, "notes": ["Sites are numbered by element in the order of the structure's list, and are given only where an element's atoms differ by 0.05 e or more.", "A Bader charge is not an oxidation state: in a salt it's usually smaller, and in an alloy it also counts how the atoms share the space.", "Our own script averages the atoms' charges, and gives any maximum of the density on a bond between two like atoms of a non-metal or metalloid to those atoms.", "Electrons between the atoms, as in an electride, count as an atom's unless the density has a maximum there.", "The values leave out spin–orbit coupling."], "structure": {"cell": {"a": 20.057, "b": 4.028, "c": 5.405, "beta": 90.35}, "sites": [["Ir", "2a", 0, 0, 0], ["Ir", "4i", 0.3406, 0, 0.5025], ["Te", "4i", 0.1209, 0, 0.2132], ["Te", "4i", 0.2193, 0, 0.7376], ["Te", "4i", 0.4558, 0, 0.2785]], "relaxed_in": "r²SCAN", "starting_structure": "a calculated one from the Materials Project"}, "values": {"mean_charges_e": {"Ir": -0.4, "Te": 0.2}, "charges_of_unlike_sites_e": {"Te1": 0.13, "Te2": 0.21, "Te3": 0.26}, "mean_basin_volumes_Å3": {"Ir": 20.7, "Te": 26.1}}, "ground_state": {"method": "r²SCAN", "program": "our DFT code", "energy_above_hull_meV_per_atom": 0, "magnetic_order": "none"}, "run_times": {"this_property": ["Our DFT code, r²SCAN single point with Bader charges (9 atoms, 400 k-points): 14 s on 16 vCPUs (AMD EPYC)."]}}